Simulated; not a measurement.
{"formula": "Ba2NpPuO6", "space_group": "C2/m", "property": "magnetic ground state among collinear orders", "method": {"name": "r²SCAN+U (U = 1 eV on Np and 1 eV on Pu)", "program": "dft", "known_error": "Our tests don't give its error for the magnetic order of a compound of Np or Pu, and it can choose the wrong order, or give one to a crystal that really has none."}, "notes": ["The moments are spins alone, and a site's is that within a sphere whose radius is about 0.4 of its atom's shortest bond.", "A label such as O1 counts that element's sites, in the structure's order.", "The values with spin–orbit coupling rest on a further run, with no atom moved and the spins started along c. All the others leave it out. A small change in an actinide's spin doesn't show that the coupling matters little.", "The moments on neptunium and plutonium are the spins alone, without the orbital moment, which opposes the spin and is usually as large or larger. The real moments on neptunium and plutonium, and their order, may be quite different, or they may vanish."], "caution": "Some of these results are doubtful; see the notes after them.", "structure": {"cell": {"a": 10.746, "b": 6.198, "c": 6.266, "beta": 125.4}, "sites": [["Ba", "4i", 0.2512, 0, 0.7614], ["Np", "2a", 0, 0, 0], ["Pu", "2d", 0, 0.5, 0.5], ["O", "4i", 0.2501, 0, 0.3302], ["O", "8j", 0.0463, 0.2514, 0.7966]], "relaxed_in": "r²SCAN+U (U = 1 eV on Np and 1 eV on Pu)", "starting_structure": "a calculated one from the Alexandria database"}, "values": {"magnetic_order": "antiferromagnetic", "kind_of_order_is_decided_in_this_method": true, "net_moment_μB_per_formula_unit": 0.0, "site_moments_μB": {"Np": [2.61, -2.61], "Pu": [3.57, -3.57], "O1": [0.03, -0.03]}, "with_spin_orbit": {"sizes_of_spin_moments_μB": {"Np": 2.47, "Pu": 3.39}}, "without_it_on_the_same_k_points": {"sizes_of_spin_moments_μB": {"Np": 2.61, "Pu": 3.57}}, "list_of_orders": [{"order": "the ground state's order (spins opposed in none of the Np–Pu pairs at 4.38 Å, all at 4.41 Å, 2/3 of the Np–Np pairs at 6.20 Å, all at 6.22 Å and none at 6.27 Å)", "energy_meV_per_magnetic_atom": -6.1}, {"order": "spins opposed in none of the Np–Pu pairs at 4.38 Å, half at 4.41 Å, 2/3 of the Np–Np pairs at 6.20 Å, half at 6.22 Å and all at 6.27 Å", "energy_meV_per_magnetic_atom": -3.5}, {"order": "Np opposed to Pu (spins opposed in all of the Np–Pu pairs at 4.38 Å, all at 4.41 Å, none of the Np–Np pairs at 6.20 Å, none at 6.22 Å and none at 6.27 Å)", "energy_meV_per_magnetic_atom": -2.7}, {"order": "parallel spins", "energy_meV_per_magnetic_atom": 0}]}, "ground_state": {"method": "r²SCAN+U", "program": "dft", "energy_above_hull_meV_per_atom": 1}, "notes_on_the_results": {"notes": ["By their coarse meshes of k-points, the list's energies can be several meV off.", "The crystal's relaxation began in space group Fm-3m with 10 atoms in the primitive cell, and didn't keep that symmetry.", "Spins are parallel out to 4.38 Å, and opposed in all of the Np–Pu pairs at 4.41 Å and in 2/3 of the Np–Np pairs at 6.20 Å. The spins form alternating (1 0 −1) layers, 3.1 Å apart. In the usual cubic axes of the undistorted crystal, they are (110) layers. The pairs that O bridges at over 140° are Np–O–Pu at 4.38 Å (154°), all parallel; and Np–O–Pu at 4.41 Å (159°), all opposed.", "This is the lowest state found from nine collinear starts. The list's distances and energies, per Np or Pu atom, are from rougher runs with fewer k-points, on the structure relaxed from parallel spins. With the full k-points, and relaxed only where that promised a gain, this state lies 6.1 meV per Np or Pu atom below parallel spins. Relaxing this order promised next to no gain, so its structure is the one to which the parallel start relaxed. The list leaves out further states, from −1.4 up.", "The electrons with a U may settle in several states, and this is the lowest that a search found in this cell. The orbitals with a U have less symmetry than the starting structure, and the atoms were free to follow. An order of f orbitals can distort a crystal far more here than it really does."]}}